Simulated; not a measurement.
{"formula": "Sr3Ir7Ga2", "space_group": "R-3m", "property": "relaxed structure and formation energy", "method": {"name": "r²SCAN", "program": "dft", "known_error": "On alloys and other crystals with few anions or none in our tests, it missed measured formation enthalpies by 0.05 eV per atom and volumes by 1.5% on average. Its competing phases and elements may have used any of our builds. Put on one zero, their energies agreed within 0.13 meV per atom in nine of ten, but about one magnetic run in fifty ended in another state."}, "notes": ["A learned potential took the relaxation's first steps, and DFT finished it. No distortion of lower symmetry was looked for, except any that an order of spins or orbitals brings, so the crystal may be unstable against one.", "The values with spin–orbit coupling rest on a further run, with no atom moved. All the others leave it out.", "The hull is built from a list of measured and predicted phases of these elements, in the same method. Most of those were relaxed by a learned potential and then loosely by DFT, which in a few left the potential's cell as it was.", "In our tests the cohesive energies of 22 transition metals missed by 0.4 eV per atom on average, and a compound carries its elements' errors in proportion.", "The states at the Fermi level are averaged over about 0.1 eV.", "A label such as Sr1 counts that element's sites, in the structure's order.", "The formation energy is relative to fcc Sr (ferromagnetic in r²SCAN, unlike the real metal; the moments lower that metal by about 8 meV per Sr atom), fcc Ir and α-Ga.", "Our list of phases has no other structure of this formula, so none was compared."], "values": {"formation_energy_eV_per_atom": -0.472, "energy_above_hull_meV_per_atom": 0, "cohesive_energy_eV_per_atom": 5.55, "band_gap_eV": 0.0, "states_at_fermi_level_per_eV_per_atom": 0.4, "unenhanced_sommerfeld_coefficient_mJ_per_K2_per_mol_of_atoms": 0.95, "density_g_per_cm3": 13.24, "volume_Å3_per_atom": 18.27, "magnetic_order": "none", "formation_energy_with_spin_orbit_eV_per_atom": -0.463, "band_gap_with_spin_orbit_eV": 0.0, "states_at_fermi_level_with_spin_orbit_per_eV_per_atom": 0.5, "dimensions_of_bonding": 3, "is_polar": false, "nearest_neighbours_Å": {"Ir–Ga": 2.53, "Ir–Ir": 2.68, "Sr–Ir": 3.13, "Sr–Ga": 3.2}, "neighbours": {"Sr1": "6 Ga at 3.20 Å, 12 Ir at 3.42 Å and 2 Sr at 3.46 Å", "Sr2": "12 Ir (6 at 3.13, 3 at 3.20 and 3 at 3.27 Å) and 4 Sr at 3.46 Å", "Ir1": "6 Ir at 2.68 Å and 6 Sr at 3.27 Å [icosahedron]", "Ir2": "2 Ga at 2.53 and 2.59 Å, 5 Ir (1 at 2.68, 2 at 2.71 and 2 at 2.83 Å) and 5 Sr (2 at 3.13, 1 at 3.20 and 2 at 3.42 Å) [icosahedron]", "Ga": "6 Ir (3 at 2.53 and 3 at 2.59 Å), 3 Sr at 3.20 Å and 3 Ga at 3.20 Å"}, "lowest_mixture_of_other_formulas": [{"formula": "SrIr2", "space_group": "P4_132", "share_of_atoms": 0.5, "formation_energy_eV_per_atom": -0.379, "structure_is_from": "our own calculations"}, {"formula": "SrIr2Ga2", "space_group": "Fddd", "share_of_atoms": 0.417, "formation_energy_eV_per_atom": -0.674, "structure_is_by_analogy": true}, {"formula": "Ir", "share_of_atoms": 0.083}], "energy_above_that_mixture_meV_per_atom": -2}, "structure": {"cell": {"a": 5.539, "c": 24.754}, "sites": [["Sr", "3a", 0, 0, 0], ["Sr", "6c", 0, 0, 0.1398], ["Ir", "3b", 0, 0, 0.5], ["Ir", "18h", 0.1632, 0.8368, 0.2526], ["Ga", "6c", 0, 0, 0.336]], "relaxed_in": "r²SCAN", "before_relaxation": {"source": "a guess, made by putting other elements into another crystal's structure, and relaxing or resizing it with learned potentials", "space_group": "R-3m", "cell": {"a": 5.543, "c": 24.788}, "sites": [["Sr", "3a", 0, 0, 0], ["Sr", "6c", 0, 0, 0.1401], ["Ir", "3b", 0, 0, 0.5], ["Ir", "18h", 0.1638, 0.8362, 0.2525], ["Ga", "6c", 0, 0, 0.3359]]}}, "notes_on_the_results": {"notes": ["The relaxed crystal is itself among the listed phases, one built by analogy with a form of Sr₃Rh₇Ga₂.", "No lower state came from starting with parallel spins."]}, "run_times": {"relaxation_and_ground_state": ["The learned potential PET-MAD, first guess at the structure, which DFT may not use (12 atoms): 18 s on 4 vCPUs (AMD EPYC).", "r²SCAN single point, 5 runs (12 atoms): from 14 s (196 k-points, light settings) to 27 s (500 k-points) on 4 vCPUs (AMD EPYC), summing to 1.7 min.", "r²SCAN relaxation (12 atoms, 196 k-points, 5 steps): 11 s on 16 vCPUs (AMD EPYC).", "r²SCAN single point with band energies (12 atoms, 196 k-points, bands at 150 k-points): 14 s on 16 vCPUs (AMD EPYC).", "r²SCAN single point with density of states (12 atoms, 108 k-points, 864-point k-mesh for the density of states): 12 s on 16 vCPUs (AMD EPYC).", "r²SCAN+SOC single point with density of states (12 atoms, 108 k-points, 864-point k-mesh for the density of states): 30 s on 16 vCPUs (AMD EPYC).", "Together these used 26 vCPU-minutes."]}}